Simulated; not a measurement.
{"formula": "Sc3Ru2Cu", "space_group": "Cmmm", "property": "electric field gradients and quadrupole couplings", "method": {"name": "r²SCAN", "program": "dft", "known_error": "In our tests on 74 crystals, 83 quadrupole couplings of various elements lay typically 10% from the measured ones, and within 25% four times in five, though small ones can be far off."}, "notes": ["The gradients are for atoms at rest. Vzz is the tensor's principal value of largest size. A coupling is the size of eQVzz/h, for the isotope's tabulated quadrupole moment Q (Stone, IAEA, INDC(NDS)-0833, 2021). A site's number counts its element's sites in the structure's order."], "caution": "Some of these results are doubtful; see the notes after them.", "structure": {"cell": {"a": 4.526, "b": 13.454, "c": 3.244}, "sites": [["Sc", "2a", 0, 0, 0], ["Sc", "4i", 0, 0.3285, 0], ["Ru", "4j", 0, 0.1638, 0.5], ["Cu", "2c", 0.5, 0, 0.5]], "relaxed_in": "r²SCAN", "starting_structure": "a guess, made by putting other elements into another crystal's structure, and relaxing or resizing it with learned potentials"}, "values": {"sites": {"Sc1": {"Vzz_1e21_V_per_m2": 2.24, "asymmetry": 0.03, "isotope": "45Sc", "quadrupole_coupling_size_MHz": 11.9, "highest_NQR_line_MHz": 2.55}, "Sc2": {"Vzz_1e21_V_per_m2": 1.08, "asymmetry": 0.44, "isotope": "45Sc", "quadrupole_coupling_size_MHz": 5.74, "highest_NQR_line_MHz": 1.21}, "Ru": {"Vzz_1e21_V_per_m2": -4.46, "asymmetry": 0.52, "isotope": "101Ru", "quadrupole_coupling_size_MHz": 49.7, "highest_NQR_line_MHz": 14.2}, "Cu": {"Vzz_1e21_V_per_m2": 2.39, "asymmetry": 0.06, "Vzz_axis": "along c", "isotope": "63Cu", "quadrupole_coupling_size_MHz": 12.7, "highest_NQR_line_MHz": 6.37}}}, "ground_state": {"method": "r²SCAN", "program": "dft", "energy_above_hull_meV_per_atom": 3, "magnetic_order": "none"}, "notes_on_the_results": {"notes": ["By Löwdin's projections, Cu's d orbitals hold 9.68 electrons, and dxy + dx²−y² − (dxz + dyz)/2 − dz² is −0.01, with z along the axis of Vzz. These counts move charge from anions to cations, so they compare only between sites with like neighbours, and to about 0.03 electron. A positive imbalance makes Vzz more positive, but uneven p orbitals, which aren't counted, often outweigh it.", "At Sc1, Sc2 and Ru, a coarser mesh of k-points may change the gradient by up to a quarter, or by 0.04 × 10²¹ V/m² where it is small."]}, "run_times": {"this_property": ["r²SCAN single point with electric field gradients (6 atoms, 3,888 k-points): 31 s on 16 vCPUs (Intel Xeon).", "r²SCAN single point with electric field gradients (6 atoms, 1,920 k-points): 47 s on 4 vCPUs (Intel Xeon).", "r²SCAN single point (6 atoms, 936 k-points): 32 s on 4 vCPUs (Intel Xeon).", "Together these used 14 vCPU-minutes."]}}